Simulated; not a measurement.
{"formula": "C", "crystal": "diamond", "space_group": "Fd-3m", "property": "how much a point defect lowers the lattice thermal conductivity", "of": {"defect": "Ga on C's site", "site": "8a (0.125, 0.125, 0.125)", "charge": 0, "unpaired_electrons": 1, "masses_amu": {"Ga": 69.7, "C": 12.0}, "1e20_per_cm3_as_percent_of_the_atoms": 0.056}, "method": {"programs": "VASP 6.6.1, with our own scripts for the relaxations and force constants", "steps": ["The defect's spin and starting structure were taken from a separate search of ours in VASP, among several structures.", "The aim was to relax it in r²SCAN in supercells of 64 and 216 sites, and in HSE06 and PBEsol in 64, and to take its force constants from moving the nearby atoms by ±0.02 Å, for its scattering of phonons. The runs have a cutoff of 420 eV and one k-point, away from Γ, but for r²SCAN's relaxation in the small supercell, which has 4 symmetric ones."], "sites_in_the_supercells": {"small": 64, "large": 216}}, "no_result": "Relaxed in r²SCAN, in the small supercell with 4 symmetric k-points, its highest filled level lies only 0.09 eV below the lowest empty one of that spin. Its vibrations would then mix those levels, which force constants don't describe.", "structure": {"host": {"cell_in_Å": {"r²SCAN": {"a": 3.561}, "HSE06": {"a": 3.543}, "PBEsol": {"a": 3.555}}, "sites_in_r²SCAN": [["C", "8a", 0.125, 0.125, 0.125]], "origin_choice": 2, "starting_structure": "a measured one from the Crystallography Open Database"}}, "run_times": ["r²SCAN relaxation in VASP (64 atoms): 510 s on 32 vCPUs (AMD EPYC)."]}